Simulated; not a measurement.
{"formula": "TaVO5", "space_group": "Pnma", "property": "infrared spectrum", "method": {"name": "r²SCAN, from the harmonic vibrations at Γ and the Born charges", "program": "dft", "known_error": "In our tests of r²SCAN on 200 measured infrared and Raman lines of 41 crystals, half of the frequencies were within 1.6% and nine in ten within 7%, soft ones worst, but no intensity was compared with a measurement."}, "notes": ["By symmetry, the optical modes are 11Ag + 7B1g + 11B2g + 7B3g, seen in Raman spectra alone; 13B1u + 9B2u + 13B3u, seen in infrared spectra alone; and 10Au, seen in neither.", "The lines are at their harmonic, transverse frequencies, and a negative one is imaginary. Stability away from Γ wasn't calculated. Only some are described one by one, mostly the strongest. Intensities are areas, averaged over directions and for a mole of the formula as it's written. A relative one has the largest as 100, and is null where symmetry forbids the line. Brackets give the direction of the field that is absorbed. Only the main shares of the kinetic energy are given. A line with no motion named may still stretch bonds.", "The values leave out spin–orbit coupling.", "The remaining notes are on the crystal's structure and ground state.", "In our tests on thirteen oxides of pentavalent V, the gap in r²SCAN was from 13% narrower than the measured one to 30% wider, and more often wider."], "caution": "Some of these results are doubtful; see the notes after them.", "structure": {"cell": {"a": 11.896, "b": 5.549, "c": 6.975}, "sites": [["Ta", "4c", 0.0586, 0.25, 0.1573], ["V", "4c", 0.3456, 0.25, 0.9701], ["O", "4a", 0, 0, 0], ["O", "4c", 0.2046, 0.25, 0.0276], ["O", "4c", 0.4233, 0.25, 0.1767], ["O", "8d", 0.1238, -0.0006, 0.3417]], "relaxed_in": "r²SCAN", "starting_structure": "a measured one from the Crystallography Open Database"}, "values": {"infrared_active_lines": 35, "strongest_line_cm-1": 727, "its_intensity_km_per_mol": 2512, "total_intensity_km_per_mol": 16902, "highest_polar_longitudinal_frequency_cm-1": 1073, "lines": [{"frequency_cm-1": -21, "symmetry": "Au", "relative_intensity": null, "raman_active": false, "kinetic_energy": "O 86%"}, {"frequency_cm-1": 123, "symmetry": "B2u (∥ b)", "relative_intensity": 50, "raman_active": false, "kinetic_energy": "O 56%, Ta 34%"}, {"frequency_cm-1": 235, "symmetry": "B3u (∥ a)", "relative_intensity": 38, "raman_active": false, "kinetic_energy": "O 61%, Ta 29%"}, {"frequency_cm-1": 627, "symmetry": "B2u (∥ b)", "relative_intensity": 97, "raman_active": false, "kinetic_energy": "O 96%", "motion": "stretches Ta–O"}, {"frequency_cm-1": 699, "symmetry": "B3u (∥ a)", "relative_intensity": 62, "raman_active": false, "kinetic_energy": "O 80%, V 20%", "motion": "stretches Ta–O"}, {"frequency_cm-1": 700, "symmetry": "B1u (∥ c)", "relative_intensity": 81, "raman_active": false, "kinetic_energy": "O 82%, V 18%", "motion": "stretches Ta–O"}, {"frequency_cm-1": 727, "symmetry": "B3u (∥ a)", "relative_intensity": 100, "raman_active": false, "kinetic_energy": "O 65%, V 34%", "motion": "stretches V–O antisymmetrically"}, {"frequency_cm-1": 741, "symmetry": "B1u (∥ c)", "relative_intensity": 75, "raman_active": false, "kinetic_energy": "O 68%, V 32%", "motion": "stretches V–O antisymmetrically"}, {"frequency_cm-1": 783, "symmetry": "B2u (∥ b)", "relative_intensity": 75, "raman_active": false, "kinetic_energy": "O 68%, V 32%", "motion": "stretches V–O antisymmetrically"}, {"frequency_cm-1": 1071, "symmetry": "B3u (∥ a)", "relative_intensity": 0, "raman_active": false, "kinetic_energy": "O 90%", "motion": "stretches V–O antisymmetrically"}], "all_absorbing_lines_cm-1": [12, 67, 123, 140, 156, 171, 181, 183, 185, 192, 235, 265, 265, 268, 292, 316, 319, 324, 376, 384, 393, 404, 412, 419, 424, 627, 699, 700, 727, 741, 783, 973, 977, 1063, 1071], "their_relative_intensities": [0, 1, 50, 9, 1, 16, 2, 15, 6, 16, 38, 0, 0, 12, 0, 4, 0, 1, 0, 0, 0, 1, 3, 1, 4, 97, 62, 81, 100, 75, 75, 0, 0, 1, 0]}, "ground_state": {"method": "r²SCAN", "program": "dft", "energy_above_hull_meV_per_atom": 0, "magnetic_order": "none"}, "notes_on_the_results": {"notes": ["The second strongest line, at 627 cm⁻¹, is 97% as strong as the strongest, so a small error could make them change places.", "The Born charges, as means over directions and each element's atoms, are 9.21 for Ta, 4.98 for V and −2.84 for O.", "The polar mode at 12 cm⁻¹ is so soft that a small error in the forces would move it far.", "The lowest vibration at Γ, at 21i cm⁻¹, is too near zero to tell whether the crystal would distort."]}, "run_times": {"this_property": ["r²SCAN DFPT Γ-point phonons, permittivity and Born charges with their ground state (28 atoms, 36 k-points, 144-point k-mesh for the field's response in a reduced basis): 11 min on 16 vCPUs (AMD EPYC)."]}}